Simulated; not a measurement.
{"formula": "Y2Se", "space_group": "P-3m1", "property": "band gap", "method": {"name": "HSE06, without phonons or spin–orbit coupling", "program": "dft", "known_error": "In our tests HSE06 left no gap in two magnets that are measured to have one of about 1 eV or more."}, "notes": ["The calculation keeps the crystal's symmetry, so it could miss a gap that needs orbitals or charges to order, or atoms to pair.", "The remaining notes are on the crystal's structure and ground state.", "r²SCAN+rVV10 can give a metal moments that are too large, or that the real one lacks, and can choose the wrong order."], "values": {"band_gap_eV": 0.0, "sizes_of_the_largest_moments_within_atomic_spheres_μB": {"Y": 0.23}}, "structure": {"cell": {"a": 3.847, "c": 6.484}, "sites": [["Y", "2d", "1/3", "2/3", 0.2816], ["Se", "1a", 0, 0, 0]], "relaxed_in": "r²SCAN+rVV10", "starting_structure": "a calculated one from the Alexandria database"}, "ground_state": {"method": "r²SCAN+rVV10", "program": "dft", "energy_above_hull_meV_per_atom": 0, "band_gap_eV": 0.0, "magnetic_order": "antiferromagnetic"}, "run_times": {"this_property": ["HSE06 single point with band energies (6 atoms, 144 k-points, bands at 2 k-points, spin-polarised): 44 s on 16 vCPUs (AMD EPYC)."]}}